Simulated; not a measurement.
{"material": "amorphous SiO₂/largely crystalline HfO₂ with an oxide layer of 50% Al and 50% Ti, at 3.6×10¹⁴ cations/cm²", "family": "thinner and thicker dipole layers between amorphous silica and largely crystalline hafnia", "design": {"dopant": "Al", "codopant": "Ti", "share": 50, "cations": 4}, "added_cations_1e14_per_cm2": {"Al": 1.81, "Ti": 1.81}, "method": "Learned potentials made this structure. NEP89 quenched the two films, and PET-MAD relaxed them, and then, with every mass set to 25 u, melted the middle of the stack at 5000 K, held it at 3200 K for 4.5 ps, cooled it to 1400 K in 9 ps and then to 100 K, and relaxed it. r²SCAN at 500 eV (PAW, Γ point, dipole correction) then relaxed it for up to 12 steps, towards 0.12 eV/Å. Atoms tagged 0 stayed where the potentials put them, and those tagged 2 moved as one body. The undoped stacks' and crystalline oxides' values were calculated beforehand in the DFT code, with the same PAW files. A threshold shift is the vacuum step of a blank, which is the same stack with a layer of HfO₂, less this stack's. The blank's layer has as many cations as this one. What HSE06 adds to the blank is taken from a blank with eight. No cell was tested for whether bonds still join the silica to the hafnia.", "check_against_measurements": "At this dose the method failed its check. With La, Al and Y, mean shifts from the blank were 0.165 V off, where predicting no shift gives 0.166, though the three came out in the measured order. From the stack with no layer, which wasn't the check's zero, they were 0.05 V off. The measured values were interpolated or scaled from other doses, and the other elements and quantities are unchecked at this one. Measured with Al alone, in other stacks: +40 mV for each 10¹⁴/cm² (Suarez-Segovia et al., IEEE Electron Device Letters), and +0.12 V for 0.56 nm of its oxide (Zheng et al., IEEE Transactions on Electron Devices, 2022). Measured with Ti alone, in other stacks: about +0.25 V for 1 nm of its oxide (Maeng et al., Applied Physics Letters 96, 082905, 2010).", "limits": "There is no silicon channel, gate metal or fixed charge, and the layer was put at the interface by hand. The potentials have no explicit long-range electrostatics. PET-MAD's energies favour large dipoles more than r²SCAN's do, so it probably exaggerates differences between layers. The slab's free faces can set its gap. The melt's height is fixed by an assumed volume for each oxide, which the added thickness mostly repeats.", "note": "This is one small glass. Its step scatters from glass to glass by 0.6 to 1.2 V, depending on the layer, so only the mean of many is a prediction. A state's shares are as the DFT code divides it among the atoms, and another division would give other shares.", "zero_of_the_shifts": "The blank only adds HfO₂ to HfO₂, which should shift nothing, yet its vacuum step lies 0.21 ± 0.05 V from that of the stack with no layer, for an unknown cause. So the zero of these shifts is unsure by about that much, and those from the blank were mostly more negative than the measured ones.", "threshold_shift_of_all_cells_V": {"mean": 0.027, "standard_error": 0.071, "cells": 127, "mean_from_the_stack_with_no_layer": 0.244}, "r2SCAN": {"vacuum_step_hafnia_less_silica_eV": -1.675, "slab_gap_eV": 3.802, "highest_filled_state_shares": {"Si": 0.01, "O": 0.96, "Hf": 0.02, "Al": 0.0, "Ti": 0.01}, "lowest_empty_state_shares": {"Si": 0.0, "O": 0.22, "Hf": 0.06, "Al": 0.0, "Ti": 0.72}, "threshold_shift_V": -0.017, "largest_force_left_eV_per_angstrom": 0.102, "dopants": {"Al": {"effective_coordination_number": 3.91, "oxygen_bond_angstrom": 1.771, "share_of_its_oxygens_on_Si": 0.43, "share_of_its_oxygens_on_Hf": 0.57}, "Ti": {"effective_coordination_number": 4.72, "oxygen_bond_angstrom": 1.872, "share_of_its_oxygens_on_Si": 0.3, "share_of_its_oxygens_on_Hf": 0.8}}, "Si_O_Si_bridges": 44, "oxygens_on_one_Si": 8, "O_O_bonds": 0}, "structure_from_the_learned_potentials": {"cell_angstrom": [10.5, 10.5, 28.0], "elements": "Si Si O O O Si O Si Si O O Si O O Si O O O O O O Si O O Si Si Si Si O O O Si O O O O Si O Si O O O O O Si O O O Si O O Si O Si O O Si O O O Si O Si O O O O O Si O Si O Hf O Hf O O O O O O O O O Hf Hf Hf Hf O O O O O O O Hf Hf Hf O O O O O Hf Hf O O O O Hf O Hf O O O Hf O Hf Hf O Hf O O Hf O O O O Hf Hf Hf O Hf O O O O O Hf O Hf O O O O Al Ti Ti O O Al O O O O", "tags": "11010011101110000100101101000010011000100000001101111100010111110011101111111111112121212122211211222122222122221212212212121221212111212111122211111111111", "positions_angstrom": [[0.802, 5.485, 11.071], [5.652, 7.449, 9.632], [6.332, 1.3, 5.335], [5.79, 5.469, 18.591], [5.314, 8.679, 8.543], [4.929, 1.329, 6.189], [4.449, 1.933, 12.008], [7.329, 3.184, 10.32], [0.523, 0.523, 12.479], [9.841, 3.925, 7.062], [5.793, 2.724, 9.952], [8.039, 0.987, 12.106], [1.334, 3.992, 11.492], [1.359, 10.039, 5.582], [8.41, 9.022, 7.529], [3.289, 8.158, 5.762], [5.456, 6.79, 6.558], [9.662, 5.407, 11.015], [3.045, 9.826, 7.775], [9.927, 9.384, 7.1], [4.4, 6.529, 10.153], [8.284, 3.799, 7.524], [3.045, 2.56, 9.944], [9.476, 0.923, 12.85], [10.483, 0.13, 6.227], [0.034, 8.103, 12.318], [7.74, 1.018, 6.11], [6.879, 6.454, 7.253], [4.402, 2.863, 6.269], [0.426, 1.409, 7.097], [1.06, 1.447, 11.278], [3.821, 6.833, 6.541], [3.861, 0.31, 5.499], [7.45, 4.145, 11.621], [9.766, 4.364, 13.286], [8.003, 7.577, 6.924], [0.567, 2.962, 7.488], [3.082, 6.84, 8.02], [1.494, 2.741, 10.438], [7.867, 2.301, 7.096], [8.279, 9.181, 9.121], [9.19, 0.723, 5.356], [6.716, 6.516, 8.872], [3.444, 5.372, 5.915], [4.472, 10.071, 8.548], [1.948, 3.514, 6.914], [8.176, 1.878, 10.758], [4.403, 0.285, 10.003], [2.856, 9.693, 6.145], [1.037, 6.853, 11.932], [1.436, 3.266, 14.701], [3.301, 5.782, 9.181], [6.533, 7.987, 10.859], [0.265, 4.474, 14.574], [8.104, 3.951, 9.116], [0.556, 2.949, 9.107], [3.469, 4.04, 6.864], [0.69, 9.521, 11.896], [7.447, 10.14, 6.891], [6.83, 1.426, 13.088], [8.644, 5.049, 12.289], [1.326, 0.657, 13.873], [5.206, 1.266, 13.271], [4.424, 3.374, 16.988], [3.98, 4.497, 8.369], [5.157, 0.792, 7.723], [1.807, 5.652, 9.779], [7.653, 10.042, 11.575], [4.451, 1.883, 10.414], [7.414, 4.981, 6.828], [7.966, 8.766, 10.687], [9.179, 7.987, 11.415], [7.578, 6.642, 18.567], [4.374, 5.117, 14.303], [7.655, 1.146, 18.484], [4.688, 10.268, 13.453], [9.431, 2.459, 19.051], [5.612, 8.043, 14.897], [9.48, 7.689, 18.888], [7.761, 2.507, 17.032], [6.606, 5.236, 15.879], [7.765, 7.784, 16.947], [2.428, 9.57, 22.656], [6.026, 8.026, 18.967], [2.426, 2.886, 21.131], [3.552, 3.549, 15.172], [5.926, 8.135, 21.136], [9.444, 9.086, 17.295], [4.176, 6.732, 20.65], [5.933, 2.624, 18.99], [9.428, 9.566, 22.661], [7.676, 9.254, 20.844], [2.426, 1.51, 22.603], [0.075, 4.773, 18.348], [2.773, 1.65, 16.288], [4.178, 0.221, 22.228], [2.594, 9.09, 17.133], [6.37, 3.936, 17.354], [2.427, 6.761, 22.606], [0.677, 9.254, 20.84], [0.679, 6.733, 20.649], [0.713, 7.685, 16.767], [0.676, 4.004, 20.838], [5.926, 2.887, 21.131], [7.678, 0.22, 22.229], [2.424, 4.319, 22.657], [7.675, 6.734, 20.65], [2.606, 8.474, 15.023], [4.175, 1.483, 20.647], [7.677, 5.47, 22.229], [0.679, 1.482, 20.645], [9.427, 2.886, 21.13], [8.109, 4.818, 18.1], [5.928, 4.315, 22.66], [5.733, 0.227, 18.329], [4.176, 5.47, 22.231], [7.678, 1.482, 20.646], [5.981, 9.085, 17.128], [0.677, 5.47, 22.228], [9.427, 6.757, 22.603], [0.744, 1.195, 18.565], [4.177, 4.004, 20.843], [2.392, 7.964, 18.974], [9.427, 8.136, 21.135], [2.367, 2.558, 19.021], [4.18, 9.256, 20.839], [9.427, 1.506, 22.599], [2.622, 0.109, 18.465], [2.428, 8.137, 21.133], [4.036, 1.658, 18.306], [0.678, 0.221, 22.227], [4.232, 7.779, 17.154], [4.11, 6.513, 18.614], [0.726, 10.246, 16.701], [5.926, 9.564, 22.665], [4.762, 2.249, 14.473], [9.427, 4.317, 22.658], [2.574, 5.506, 18.058], [6.071, 6.181, 14.332], [9.73, 4.37, 15.797], [0.894, 6.485, 18.503], [5.928, 1.504, 22.598], [7.677, 4.004, 20.841], [5.924, 6.756, 22.606], [10.379, 8.089, 13.928], [1.14, 7.46, 14.96], [1.224, 1.427, 15.536], [9.492, 3.675, 17.458], [7.719, 6.066, 13.162], [7.788, 10.227, 16.921], [4.238, 9.157, 14.674], [4.316, 10.02, 16.259], [9.526, 10.438, 18.749], [0.179, 2.201, 16.899], [1.223, 5.76, 14.69]]}, "structure_after_r2SCAN": {"cell_angstrom": [10.5, 10.5, 28.0], "elements": "Si Si O O O Si O Si Si O O Si O O Si O O O O O O Si O O Si Si Si Si O O O Si O O O O Si O Si O O O O O Si O O O Si O O Si O Si O O Si O O O Si O Si O O O O O Si O Si O Hf O Hf O O O O O O O O O Hf Hf Hf Hf O O O O O O O Hf Hf Hf O O O O O Hf Hf O O O O Hf O Hf O O O Hf O Hf Hf O Hf O O Hf O O O O Hf Hf Hf O Hf O O O O O Hf O Hf O O O O Al Ti Ti O O Al O O O O", "tags": "11010011101110000100101101000010011000100000001101111100010111110011101111111111112121212122211211222122222122221212212212121221212111212111122211111111111", "positions_angstrom": [[0.85, 5.451, 11.057], [5.662, 7.458, 9.633], [6.332, 1.3, 5.335], [5.977, 5.404, 18.522], [5.314, 8.679, 8.543], [4.929, 1.329, 6.189], [4.459, 1.91, 12.014], [7.37, 3.134, 10.309], [0.571, 0.511, 12.435], [9.841, 3.925, 7.062], [5.822, 2.7, 9.972], [8.106, 0.967, 12.062], [1.397, 3.965, 11.482], [1.359, 10.039, 5.582], [8.41, 9.022, 7.529], [3.289, 8.158, 5.762], [5.456, 6.79, 6.558], [9.718, 5.34, 11.007], [3.045, 9.826, 7.775], [9.927, 9.384, 7.1], [4.41, 6.534, 10.152], [8.284, 3.799, 7.524], [3.079, 2.548, 9.918], [9.542, 0.964, 12.81], [10.483, 0.13, 6.227], [0.071, 8.07, 12.297], [7.74, 1.018, 6.11], [6.879, 6.454, 7.253], [4.402, 2.863, 6.269], [0.426, 1.409, 7.097], [1.118, 1.41, 11.225], [3.821, 6.833, 6.541], [3.861, 0.31, 5.499], [7.551, 4.037, 11.648], [9.87, 4.321, 13.297], [8.003, 7.577, 6.924], [0.567, 2.962, 7.488], [3.082, 6.84, 8.02], [1.53, 2.725, 10.412], [7.867, 2.301, 7.096], [8.279, 9.181, 9.121], [9.19, 0.723, 5.356], [6.716, 6.516, 8.872], [3.444, 5.372, 5.915], [4.472, 10.071, 8.548], [1.948, 3.514, 6.914], [8.206, 1.797, 10.672], [4.413, 0.27, 10.009], [2.856, 9.693, 6.145], [1.079, 6.828, 11.901], [1.581, 3.24, 14.68], [3.319, 5.784, 9.176], [6.55, 7.989, 10.858], [0.424, 4.455, 14.541], [8.104, 3.951, 9.116], [0.556, 2.949, 9.107], [3.469, 4.04, 6.864], [0.687, 9.502, 11.865], [7.447, 10.14, 6.891], [6.898, 1.446, 13.022], [8.731, 4.97, 12.29], [1.395, 0.63, 13.819], [5.285, 1.263, 13.244], [4.618, 3.273, 16.984], [3.98, 4.497, 8.369], [5.157, 0.792, 7.723], [1.829, 5.626, 9.759], [7.746, 9.987, 11.624], [4.472, 1.867, 10.417], [7.414, 4.981, 6.828], [8.002, 8.735, 10.686], [9.22, 7.925, 11.384], [7.773, 6.576, 18.534], [4.491, 5.094, 14.328], [7.87, 1.09, 18.448], [4.817, 10.252, 13.444], [9.642, 2.388, 19.022], [5.79, 8.015, 14.898], [9.683, 7.621, 18.854], [7.978, 2.448, 16.998], [6.788, 5.164, 15.833], [7.953, 7.719, 16.918], [2.649, 9.473, 22.627], [6.23, 7.951, 18.939], [2.647, 2.789, 21.101], [3.679, 3.524, 15.2], [6.147, 8.038, 21.107], [9.638, 9.029, 17.268], [4.397, 6.634, 20.621], [6.166, 2.548, 18.964], [9.649, 9.469, 22.631], [7.897, 9.156, 20.814], [2.647, 1.413, 22.574], [0.256, 4.722, 18.396], [2.916, 1.589, 16.241], [4.399, 0.124, 22.198], [2.792, 9.035, 17.102], [6.56, 3.863, 17.306], [2.648, 6.663, 22.576], [0.898, 9.156, 20.811], [0.9, 6.636, 20.62], [0.894, 7.633, 16.721], [0.897, 3.906, 20.808], [6.148, 2.79, 21.101], [7.899, 0.122, 22.2], [2.645, 4.221, 22.628], [7.896, 6.636, 20.62], [2.768, 8.435, 14.984], [4.396, 1.385, 20.617], [7.898, 5.373, 22.2], [0.9, 1.384, 20.615], [9.648, 2.789, 21.101], [8.284, 4.748, 18.07], [6.149, 4.218, 22.63], [5.934, 0.159, 18.292], [4.397, 5.373, 22.202], [7.899, 1.385, 20.616], [6.18, 9.021, 17.093], [0.898, 5.372, 22.199], [9.648, 6.66, 22.574], [0.96, 1.138, 18.524], [4.398, 3.907, 20.813], [2.591, 7.887, 18.945], [9.648, 8.039, 21.105], [2.579, 2.483, 18.991], [4.401, 9.159, 20.81], [9.648, 1.409, 22.57], [2.834, 0.041, 18.431], [2.649, 8.039, 21.104], [4.259, 1.578, 18.302], [0.899, 0.124, 22.197], [4.433, 7.73, 17.134], [4.298, 6.441, 18.571], [0.923, 10.206, 16.686], [6.147, 9.467, 22.635], [4.883, 2.247, 14.456], [9.648, 4.219, 22.628], [2.762, 5.468, 17.943], [6.196, 6.135, 14.331], [9.952, 4.392, 15.818], [1.084, 6.428, 18.458], [6.149, 1.407, 22.568], [7.898, 3.907, 20.811], [6.145, 6.658, 22.576], [10.48, 8.06, 13.917], [1.288, 7.437, 14.907], [1.366, 1.374, 15.498], [9.69, 3.64, 17.452], [7.812, 6.01, 13.132], [7.992, 10.169, 16.907], [4.404, 9.117, 14.648], [4.489, 9.965, 16.236], [9.742, 10.368, 18.721], [0.354, 2.156, 16.872], [1.382, 5.743, 14.599]]}, "run_times": ["melt and quench of 2 cells with the learned potential PET-MAD, 64 runs (155 atoms): 1,878 to 4,129 s each on 4 vCPUs (AMD EPYC, Intel Xeon).", "r²SCAN relaxation, 128 runs (155 atoms): 105 to 705 s each on 16 vCPUs (AMD EPYC, Intel Xeon).", "HSE06 single point, 4 runs (155 atoms): 358 to 824 s each on 16 vCPUs (AMD EPYC, Intel Xeon)."]}